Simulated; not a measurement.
{"material": "amorphous SiO₂/largely crystalline HfO₂ with an oxide layer of 50% P and 50% V, at 10.9×10¹⁴ cations/cm²", "family": "thinner and thicker dipole layers between amorphous silica and largely crystalline hafnia", "design": {"dopant": "P", "codopant": "V", "share": 50, "cations": 12}, "added_cations_1e14_per_cm2": {"P": 5.44, "V": 5.44}, "method": "Learned potentials made this structure. NEP89 quenched the two films, and PET-MAD relaxed them, and then, with every mass set to 25 u, melted the middle of the stack at 5000 K, held it at 3200 K for 4.5 ps, cooled it to 1400 K in 9 ps and then to 100 K, and relaxed it. r²SCAN at 500 eV (PAW, Γ point, dipole correction) then relaxed it for up to 12 steps, towards 0.12 eV/Å. Atoms tagged 0 stayed where the potentials put them, and those tagged 2 moved as one body. The undoped stacks' and crystalline oxides' values were calculated beforehand in the DFT code, with the same PAW files. A threshold shift is the vacuum step of a blank, which is the same stack with a layer of HfO₂, less this stack's. In trials with P alone, at eight cations a cell, no chain of bonds joined the silica to the hafnia in 3 of 16 cells. The shift of such a cell is that of two separate faces with the oxide between them, and not of a bonded gate stack. The blank's layer has as many cations as this one. What HSE06 adds to the blank is taken from a blank with eight. No cell was tested for whether bonds still join the silica to the hafnia.", "check_against_measurements": "At this dose the method failed its check. With La, Al and Y, mean shifts from the blank were 0.37 V off, where predicting no shift gives 0.29, though the three came out in the measured order. From the stack with no layer, which wasn't the check's zero, they were 0.20 V off. The measured values were interpolated or scaled from other doses, and the other elements and quantities are unchecked at this one. No measured shift was compared for P. No measured shift was compared for V.", "limits": "There is no silicon channel, gate metal or fixed charge, and the layer was put at the interface by hand. The potentials have no explicit long-range electrostatics. PET-MAD's energies favour large dipoles more than r²SCAN's do, so it probably exaggerates differences between layers. The slab's free faces can set its gap. The melt's height is fixed by an assumed volume for each oxide, which the added thickness mostly repeats.", "note": "This is one small glass. Its step scatters from glass to glass by 0.6 to 1.2 V, depending on the layer, so only the mean of many is a prediction. A state's shares are as the DFT code divides it among the atoms, and another division would give other shares.", "zero_of_the_shifts": "The blank only adds HfO₂ to HfO₂, which should shift nothing, yet its vacuum step lies 0.41 ± 0.05 V from that of the stack with no layer, for an unknown cause. So the zero of these shifts is unsure by about that much, and those from the blank were mostly more negative than the measured ones.", "left_out_of_the_mean_because": "the gap was under 0.2 eV", "r2SCAN": {"vacuum_step_hafnia_less_silica_eV": 0.013, "slab_gap_eV": 0.08, "highest_filled_state_shares": {"O": 0.96, "Si": 0.0, "Hf": 0.04, "P": 0.0, "V": 0.0}, "lowest_empty_state_shares": {"O": 0.27, "Si": 0.02, "Hf": 0.0, "P": 0.0, "V": 0.72}, "threshold_shift_V": -1.868, "largest_force_left_eV_per_angstrom": 0.084, "dopants": {"P": {"effective_coordination_number": 3.81, "oxygen_bond_angstrom": 1.533, "share_of_its_oxygens_on_Si": 0.14, "share_of_its_oxygens_on_Hf": 0.64}, "V": {"effective_coordination_number": 3.57, "oxygen_bond_angstrom": 1.691, "share_of_its_oxygens_on_Si": 0.32, "share_of_its_oxygens_on_Hf": 0.32}}, "Si_O_Si_bridges": 43, "oxygens_on_one_Si": 10, "O_O_bonds": 0}, "structure_from_the_learned_potentials": {"cell_angstrom": [10.5, 10.5, 32.0], "elements": "O O Si O O Si O Si Si O O O Si O O O O O O O O O O Si O O O O O Si Si O Si Si O O O O Si O O O O Si Si O Si Si Si O O Si Si O Si O O O Si O O O Si O Si O O Si O O O Si O O Hf O O O Hf O Hf O O O O O O Hf O O Hf O O O O O Hf O Hf O Hf O Hf O Hf Hf O Hf Hf Hf O Hf O O Hf O O Hf O Hf O Hf O O O O O O O O Hf Hf O Hf O O O O Hf O Hf O O O O O O O O O O O O O O O P V O O O O O O P O V V O V V O V P O P O O O O P O O O P O", "tags": "101110010000011110111100011001100101111000100010100000101101001000011010121221211211122112111121122211222212222121212122112212211112111222211212111111111111111111111111111111111111111111", "positions_angstrom": [[6.394, 7.042, 10.894], [4.267, 9.809, 8.742], [4.568, 2.01, 10.195], [4.262, 1.445, 11.961], [2.152, 9.537, 10.42], [1.011, 0.326, 6.695], [6.202, 9.382, 6.822], [5.452, 0.209, 11.714], [4.406, 6.244, 7.163], [1.91, 1.123, 5.593], [3.037, 5.492, 7.554], [6.726, 3.792, 5.134], [10.164, 8.204, 6.582], [1.223, 6.804, 9.888], [9.169, 0.825, 12.388], [5.764, 0.864, 10.252], [9.922, 3.944, 10.576], [7.624, 4.59, 7.552], [4.934, 9.183, 11.709], [3.169, 0.593, 16.728], [4.889, 3.472, 9.844], [3.165, 1.358, 9.698], [8.337, 10.475, 7.812], [10.288, 6.881, 9.123], [7.386, 8.302, 8.861], [1.711, 3.911, 9.248], [7.896, 8.96, 11.477], [5.408, 3.419, 7.416], [9.9, 5.67, 8.118], [5.048, 7.51, 11.642], [5.39, 6.563, 14.679], [10.489, 1.35, 7.4], [3.357, 1.663, 6.12], [1.044, 3.868, 10.712], [8.288, 2.269, 6.48], [1.49, 2.474, 11.487], [6.632, 0.569, 12.74], [1.776, 5.038, 11.606], [7.709, 7.766, 10.334], [9.252, 4.658, 5.63], [2.946, 2.609, 7.401], [0.332, 9.541, 5.969], [9.476, 9.825, 17.122], [2.288, 4.052, 7.729], [7.985, 3.82, 6.162], [8.599, 2.178, 9.116], [8.413, 3.377, 10.213], [4.647, 9.438, 7.201], [2.829, 10.361, 9.211], [0.233, 6.815, 5.947], [1.908, 10.267, 7.919], [6.268, 4.406, 8.405], [8.918, 1.454, 7.718], [4.84, 5.424, 5.798], [7.8, 1.703, 12.722], [10.433, 8.205, 8.196], [2.009, 7.675, 12.314], [7.234, 4.374, 9.793], [7.622, 9.087, 7.475], [9.116, 6.984, 10.246], [4.16, 0.255, 6.348], [5.475, 5.844, 8.372], [1.658, 9.187, 11.911], [4.175, 7.852, 6.954], [10.364, 5.351, 6.585], [8.543, 8.26, 6.422], [1.026, 4.237, 6.728], [2.213, 6.529, 11.153], [3.805, 6.792, 10.87], [4.233, 2.712, 5.204], [7.761, 2.786, 11.585], [5.255, 3.833, 5.819], [9.137, 8.94, 21.324], [6.661, 0.747, 26.806], [9.529, 4.828, 21.633], [6.664, 4.246, 26.816], [1.41, 0.744, 26.806], [7.759, 1.463, 20.99], [2.705, 9.487, 26.437], [0.938, 9.753, 15.356], [6.544, 5.867, 22.794], [9.431, 2.494, 25.047], [0.341, 0.775, 23.103], [4.936, 7.742, 15.706], [3.14, 5.836, 22.168], [9.102, 7.746, 26.858], [6.709, 5.993, 24.854], [2.253, 4.036, 18.776], [3.184, 2.169, 22.384], [6.706, 9.496, 24.849], [3.938, 7.516, 21.513], [0.157, 4.078, 23.016], [0.043, 7.861, 23.136], [3.886, 4.918, 19.556], [6.71, 2.503, 24.852], [1.943, 3.644, 20.821], [6.806, 2.332, 22.726], [1.458, 5.99, 24.854], [2.708, 2.49, 26.44], [6.662, 7.748, 26.807], [4.269, 0.642, 21.69], [5.49, 0.799, 23.147], [7.957, 9.493, 26.432], [4.178, 9.489, 25.047], [0.044, 0.744, 25.332], [7.958, 2.492, 26.436], [5.306, 10.22, 15.342], [7.958, 5.993, 26.439], [2.706, 5.988, 26.442], [0.043, 7.743, 25.333], [3.851, 7.74, 26.864], [3.921, 4.197, 21.477], [3.856, 4.239, 26.866], [9.446, 4.062, 19.85], [5.292, 7.741, 25.336], [8.18, 1.016, 23.372], [4.18, 5.991, 25.053], [6.617, 1.923, 19.329], [1.41, 7.74, 26.809], [0.047, 4.244, 25.337], [7.478, 6.674, 18.724], [9.229, 0.411, 21.938], [9.102, 0.741, 26.858], [9.429, 9.494, 25.041], [5.824, 1.26, 17.636], [3.85, 0.735, 26.86], [1.46, 2.5, 24.853], [3.463, 9.388, 21.897], [5.401, 4.169, 23.16], [7.858, 4.16, 22.355], [8.495, 8.092, 17.787], [5.297, 4.243, 25.34], [2.729, 4.694, 16.832], [1.26, 2.446, 22.576], [10.402, 7.954, 18.795], [4.183, 2.493, 25.053], [1.456, 9.491, 24.85], [9.106, 4.242, 26.86], [5.292, 0.741, 25.334], [5.37, 7.481, 23.006], [5.915, 5.539, 18.999], [1.413, 4.243, 26.815], [10.423, 6.717, 20.923], [9.43, 5.993, 25.05], [1.067, 5.739, 18.928], [2.092, 10.4, 12.886], [8.811, 4.576, 15.588], [0.028, 9.123, 11.941], [5.156, 5.217, 17.149], [8.487, 6.663, 22.215], [0.692, 2.71, 18.269], [8.625, 1.774, 18.551], [3.556, 2.484, 18.502], [8.968, 6.892, 16.26], [5.38, 2.439, 21.005], [5.21, 0.006, 19.886], [5.637, 9.076, 16.184], [9.057, 9.621, 12.592], [5.613, 5.701, 21.05], [4.282, 5.362, 14.886], [10.249, 3.403, 13.59], [5.143, 7.978, 19.834], [5.004, 9.156, 17.706], [7.843, 2.342, 14.193], [9.654, 7.686, 21.982], [2.512, 2.348, 13.993], [9.347, 3.043, 14.822], [10.011, 10.352, 15.628], [5.174, 7.032, 13.173], [2.492, 1.609, 12.625], [4.214, 1.711, 17.104], [10.069, 1.662, 15.644], [9.914, 2.492, 19.31], [8.487, 6.053, 15.063], [9.023, 6.406, 13.746], [0.89, 7.102, 19.545], [7.091, 8.721, 16.417], [6.883, 6.053, 15.05], [6.736, 3.815, 19.052], [4.424, 3.108, 15.889], [4.118, 4.574, 16.225], [7.185, 9.345, 19.027], [2.127, 7.713, 20.12], [8.95, 9.521, 14.278], [5.679, 9.233, 19.122], [10.473, 1.731, 20.851]]}, "structure_after_r2SCAN": {"cell_angstrom": [10.5, 10.5, 32.0], "elements": "O O Si O O Si O Si Si O O O Si O O O O O O O O O O Si O O O O O Si Si O Si Si O O O O Si O O O O Si Si O Si Si Si O O Si Si O Si O O O Si O O O Si O Si O O Si O O O Si O O Hf O O O Hf O Hf O O O O O O Hf O O Hf O O O O O Hf O Hf O Hf O Hf O Hf Hf O Hf Hf Hf O Hf O O Hf O O Hf O Hf O Hf O O O O O O O O Hf Hf O Hf O O O O Hf O Hf O O O O O O O O O O O O O O O P V O O O O O O P O V V O V V O V P O P O O O O P O O O P O", "tags": "101110010000011110111100011001100101111000100010100000101101001000011010121221211211122112111121122211222212222121212122112212211112111222211212111111111111111111111111111111111111111111", "positions_angstrom": [[6.375, 7.051, 10.898], [4.267, 9.809, 8.742], [4.552, 2.011, 10.2], [4.24, 1.44, 11.954], [2.161, 9.54, 10.427], [1.011, 0.326, 6.695], [6.202, 9.382, 6.822], [5.427, 0.201, 11.703], [4.406, 6.244, 7.163], [1.91, 1.123, 5.593], [3.037, 5.492, 7.554], [6.726, 3.792, 5.134], [10.164, 8.204, 6.582], [1.221, 6.802, 9.883], [9.124, 0.824, 12.388], [5.748, 0.862, 10.246], [9.914, 3.926, 10.59], [7.624, 4.59, 7.552], [4.907, 9.178, 11.705], [3.179, 0.747, 16.606], [4.865, 3.476, 9.851], [3.154, 1.36, 9.69], [8.337, 10.475, 7.812], [10.288, 6.881, 9.123], [7.386, 8.302, 8.861], [1.712, 3.909, 9.254], [7.895, 8.95, 11.492], [5.408, 3.419, 7.416], [9.9, 5.67, 8.118], [5.028, 7.502, 11.656], [5.25, 6.7, 14.748], [10.489, 1.35, 7.4], [3.357, 1.663, 6.12], [1.037, 3.864, 10.715], [8.288, 2.269, 6.48], [1.496, 2.478, 11.505], [6.604, 0.546, 12.729], [1.745, 5.043, 11.614], [7.701, 7.763, 10.34], [9.252, 4.658, 5.63], [2.946, 2.609, 7.401], [0.332, 9.541, 5.969], [9.349, 9.84, 17.204], [2.288, 4.052, 7.729], [7.985, 3.82, 6.162], [8.599, 2.178, 9.116], [8.405, 3.371, 10.212], [4.647, 9.438, 7.201], [2.829, 10.362, 9.21], [0.233, 6.815, 5.947], [1.908, 10.267, 7.919], [6.268, 4.406, 8.405], [8.918, 1.454, 7.718], [4.84, 5.424, 5.798], [7.754, 1.698, 12.714], [10.433, 8.205, 8.196], [1.964, 7.682, 12.316], [7.226, 4.37, 9.791], [7.622, 9.087, 7.475], [9.108, 6.979, 10.243], [4.16, 0.255, 6.348], [5.475, 5.844, 8.372], [1.642, 9.201, 11.911], [4.175, 7.852, 6.954], [10.364, 5.351, 6.585], [8.543, 8.26, 6.422], [1.026, 4.237, 6.728], [2.191, 6.532, 11.161], [3.781, 6.791, 10.884], [4.233, 2.712, 5.204], [7.73, 2.768, 11.565], [5.255, 3.833, 5.819], [8.929, 8.946, 21.52], [6.445, 0.71, 27.026], [9.336, 4.841, 21.895], [6.448, 4.209, 27.036], [1.194, 0.708, 27.026], [7.583, 1.495, 21.207], [2.489, 9.45, 26.657], [0.877, 9.954, 15.545], [6.345, 5.843, 23.033], [9.215, 2.458, 25.267], [0.13, 0.757, 23.325], [4.801, 7.979, 15.642], [2.984, 5.843, 22.322], [8.886, 7.71, 27.078], [6.493, 5.956, 25.074], [2.085, 4.084, 18.977], [2.983, 2.12, 22.544], [6.49, 9.46, 25.069], [3.832, 7.485, 21.674], [-0.025, 4.048, 23.229], [-0.192, 7.825, 23.343], [3.764, 4.893, 19.727], [6.494, 2.466, 25.072], [1.808, 3.662, 20.982], [6.612, 2.314, 22.959], [1.242, 5.954, 25.074], [2.492, 2.454, 26.66], [6.446, 7.711, 27.027], [4.106, 0.628, 21.846], [5.279, 0.795, 23.335], [7.741, 9.456, 26.652], [3.962, 9.452, 25.267], [-0.172, 0.708, 25.552], [7.742, 2.456, 26.656], [5.457, 10.403, 15.463], [7.742, 5.956, 26.659], [2.49, 5.951, 26.662], [-0.173, 7.706, 25.553], [3.635, 7.704, 27.084], [3.742, 4.18, 21.655], [3.64, 4.202, 27.086], [9.241, 4.09, 20.112], [5.076, 7.704, 25.556], [7.978, 0.991, 23.584], [3.964, 5.954, 25.273], [6.464, 1.974, 19.535], [1.194, 7.703, 27.029], [-0.169, 4.207, 25.557], [7.429, 6.661, 18.898], [9.03, 0.415, 22.152], [8.886, 0.704, 27.078], [9.213, 9.458, 25.261], [5.676, 1.363, 17.812], [3.634, 0.698, 27.08], [1.244, 2.464, 25.073], [3.354, 9.363, 22.033], [5.194, 4.154, 23.35], [7.672, 4.147, 22.599], [8.382, 8.077, 17.934], [5.081, 4.206, 25.56], [2.598, 4.844, 17.028], [1.076, 2.405, 22.841], [10.245, 7.995, 18.979], [3.967, 2.456, 25.273], [1.24, 9.455, 25.07], [8.89, 4.205, 27.08], [5.076, 0.704, 25.554], [5.174, 7.456, 23.225], [5.781, 5.631, 19.204], [1.197, 4.206, 27.035], [10.216, 6.739, 21.11], [9.214, 5.957, 25.27], [0.867, 5.763, 19.121], [2.084, 10.397, 12.914], [8.639, 4.653, 15.514], [0.011, 9.183, 11.916], [4.999, 5.525, 17.328], [8.265, 6.663, 22.404], [0.488, 2.787, 18.491], [8.458, 1.802, 18.772], [3.303, 2.495, 18.573], [8.855, 6.91, 16.349], [5.196, 2.442, 21.183], [5.089, 0.001, 20.019], [5.594, 9.196, 16.272], [9.042, 9.623, 12.625], [5.455, 5.781, 21.239], [4.107, 5.558, 15.056], [10.178, 3.368, 13.64], [4.991, 7.978, 19.882], [4.9, 9.245, 17.769], [7.755, 2.354, 14.174], [9.432, 7.688, 22.178], [2.536, 2.348, 14.011], [9.212, 3.098, 14.856], [9.898, 10.443, 15.757], [5.109, 7.029, 13.188], [2.485, 1.605, 12.647], [4.124, 1.865, 17.198], [9.853, 1.762, 15.791], [9.737, 2.53, 19.556], [8.33, 6.168, 15.114], [8.829, 6.596, 13.801], [0.702, 7.12, 19.753], [6.984, 8.668, 16.546], [6.729, 6.168, 15.142], [6.511, 3.866, 19.23], [4.393, 3.357, 16.109], [3.99, 4.804, 16.431], [7.054, 9.332, 19.12], [1.946, 7.718, 20.317], [8.964, 9.567, 14.308], [5.544, 9.254, 19.213], [10.303, 1.736, 21.07]]}, "run_times": ["melt and quench of 2 cells with the learned potential PET-MAD, 64 runs (186 atoms): 2,482 to 6,458 s each on 4 vCPUs (AMD EPYC, Intel Xeon).", "r²SCAN relaxation, 127 runs (186 atoms): 178 to 1,046 s each on 16 vCPUs (AMD EPYC, Intel Xeon).", "HSE06 single point, 4 runs (186 atoms): 775 to 1,343 s each on 16 vCPUs (AMD EPYC, Intel Xeon)."]}